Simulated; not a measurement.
{"formula": "WMn5", "space_group": "F-43m", "property": "electric field gradients and quadrupole couplings", "method": {"name": "r²SCAN", "program": "dft", "known_error": "In our tests on 74 crystals, none a known magnet or with a U, 83 quadrupole couplings lay typically 10% from the measured ones, but small ones can be far off, and in four salts with nearly degenerate d orbitals Fe's Mössbauer splittings were mostly 1.6 to 3 times too large."}, "notes": ["The gradients are for atoms at rest. Vzz is the tensor's principal value of largest size. A coupling is the size of eQVzz/h, for the isotope's tabulated quadrupole moment Q (Stone, IAEA, INDC(NDS)-0833, 2021). A site's number counts its element's sites in the structure's order.", "Spin–orbit coupling is left out, which can move the gradients at and beside W. In our tests it moved some heavy elements' by next to nothing, and Bi's in Bi₂Se₃ by over half.", "We haven't compared a gradient at W with measurement, so the known error doesn't cover it.", "The gradients are those of the magnetic state, whose order, uneven filling of the orbitals or slight distortion can give a site a gradient or an asymmetry that the structure's symmetry forbids. Where it makes a site's atoms differ, the largest is given. An NQR line leaves out the hyperfine field of that order, which would split it.", "The remaining notes are on the crystal's structure and ground state.", "r²SCAN can give a metal moments that are too large, or that the real one lacks, and can choose the wrong order.", "r²SCAN's large moments on Mn made several metals' volumes over 5% too large in our tests."], "caution": "Some of these results are doubtful; see the notes after them.", "values": {"sites": {"W": {"Vzz_1e21_V_per_m2": -6.05, "asymmetry": 0.0}, "Mn1": {"Vzz_1e21_V_per_m2": 0.07, "asymmetry": 0.0, "Vzz_axis": "along ⟨100⟩", "isotope": "55Mn", "quadrupole_coupling_size_MHz": 0.569, "highest_NQR_line_MHz": 0.171}, "Mn2": {"Vzz_1e21_V_per_m2": -2.15, "asymmetry": 0.56, "Vzz_axis": "towards a neighbouring Mn", "isotope": "55Mn", "quadrupole_coupling_size_MHz": 17.2, "highest_NQR_line_MHz": 4.89}}}, "structure": {"cell": {"a": 6.747}, "sites": [["W", "4a", 0, 0, 0], ["Mn", "4c", 0.25, 0.25, 0.25], ["Mn", "16e", 0.6234, 0.6234, 0.6234]], "relaxed_in": "r²SCAN", "starting_structure": "a calculated one from the Alexandria database"}, "ground_state": {"method": "r²SCAN", "program": "dft", "energy_above_hull_meV_per_atom": 147, "magnetic_order": "antiferromagnetic"}, "notes_on_the_results": {"notes": ["By Löwdin's projections, Mn1's d orbitals hold 5.58 electrons, and dxy + dx²−y² − (dxz + dyz)/2 − dz² is +0.04, with z along the axis of Vzz; Mn2's d orbitals hold 5.89 electrons, and dxy + dx²−y² − (dxz + dyz)/2 − dz² is −0.10, with z along the axis of Vzz. These counts move charge from anions to cations, so they compare only between sites with like neighbours, and to about 0.03 electron. A positive imbalance makes Vzz more positive, but uneven p orbitals, which aren't counted, often outweigh it.", "The structure's symmetry would allow no gradient at Mn1, but the magnetic order, or a distortion too slight to be shown, breaks that symmetry.", "At W, a coarser mesh of k-points may change the gradient by up to a quarter, or by 0.04 × 10²¹ V/m² where it is small.", "The remaining notes are on the crystal's structure and ground state.", "In its magnetic order, a distortion strains the crystal by up to 1.3% and shifts atoms by up to 0.04 Å, which is averaged out in the structure that is given."]}, "run_times": {"this_property": ["r²SCAN single point with electric field gradients, 2 runs (12 atoms, spin-polarised): 41 s (576 k-points) and 60 s (1,210 k-points) on 16 vCPUs (AMD EPYC).", "r²SCAN single point (12 atoms, 576 k-points, spin-polarised): 38 s on 16 vCPUs (AMD EPYC).", "Together these used 37 vCPU-minutes."]}}